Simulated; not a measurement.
{"formula": "Sr5Pu3O12", "space_group": "Amm2", "property": "electric field gradients and quadrupole couplings", "method": {"name": "r²SCAN+U (U = 1 eV on Pu)", "program": "dft", "known_error": "In our tests on 74 crystals, none a known magnet or with a U, 83 quadrupole couplings lay typically 10% from the measured ones, but small ones can be far off, and in four salts with nearly degenerate d orbitals Fe's Mössbauer splittings were mostly 1.6 to 3 times too large."}, "notes": ["The gradients are for atoms at rest. Vzz is the tensor's principal value of largest size. A coupling is the size of eQVzz/h, for the isotope's tabulated quadrupole moment Q (Stone, IAEA, INDC(NDS)-0833, 2021). A site's number counts its element's sites in the structure's order.", "Spin–orbit coupling is left out, which can move the gradients at and beside Pu. In our tests it moved some heavy elements' by next to nothing, and Bi's in Bi₂Se₃ by over half.", "The gradients are those of the magnetic state, whose order, uneven filling of the orbitals or slight distortion can give a site a gradient or an asymmetry that the structure's symmetry forbids. Where it makes a site's atoms differ, the largest is given. An NQR line leaves out the hyperfine field of that order, which would split it.", "The remaining notes are on the crystal's structure and ground state.", "With spin–orbit coupling a gap in r²SCAN+U is usually too narrow, so it needn't be nearer the real one than the gap without.", "r²SCAN+U can choose the wrong magnetic order, or give one to a crystal that really has none.", "With a U, an order of the f orbitals can distort a crystal far more than it really does."], "caution": "Some of these results are doubtful; see the notes after them.", "structure": {"cell": {"a": 3.58, "b": 17.585, "c": 10.051}, "sites": [["Sr", "2a", 0, 0, 0], ["Sr", "4d", 0, 0.1396, 0.4251], ["Sr", "4d", 0, 0.1655, 0.7753], ["Pu", "2b", 0.5, 0, 0.6247], ["Pu", "4e", 0.5, 0.1712, 0.1072], ["O", "2a", 0, 0, 0.4854], ["O", "2a", 0, 0, 0.7611], ["O", "4d", 0, 0.1047, 0.1765], ["O", "4d", 0, 0.2327, 0.0336], ["O", "4e", 0.5, 0.1048, 0.9418], ["O", "4e", 0.5, 0.1247, 0.6058], ["O", "4e", 0.5, 0.2228, 0.2869]], "relaxed_in": "r²SCAN+U (U = 1 eV on Pu)", "starting_structure": "a guess, made by putting other elements into another crystal's structure, and relaxing or resizing it with learned potentials"}, "values": {"sites": {"Sr1": {"Vzz_1e21_V_per_m2": 10.9, "asymmetry": 0.36, "isotope": "87Sr", "quadrupole_coupling_size_MHz": 80.5, "highest_NQR_line_MHz": 13.3}, "Sr2": {"Vzz_1e21_V_per_m2": 8.56, "asymmetry": 0.04, "isotope": "87Sr", "quadrupole_coupling_size_MHz": 63.1, "highest_NQR_line_MHz": 10.5}, "Sr3": {"Vzz_1e21_V_per_m2": 3.64, "asymmetry": 0.53, "isotope": "87Sr", "quadrupole_coupling_size_MHz": 26.9, "highest_NQR_line_MHz": 4.37}, "Pu1": {"Vzz_1e21_V_per_m2": null}, "Pu2": {"Vzz_1e21_V_per_m2": null}, "O1": {"Vzz_1e21_V_per_m2": -1.23, "asymmetry": 0.74, "Vzz_axis": "along b", "isotope": "17O", "quadrupole_coupling_size_MHz": 0.763, "highest_NQR_line_MHz": 0.211}, "O2": {"Vzz_1e21_V_per_m2": 1.25, "asymmetry": 0.59, "Vzz_axis": "along b", "isotope": "17O", "quadrupole_coupling_size_MHz": 0.772, "highest_NQR_line_MHz": 0.218}, "O3": {"Vzz_1e21_V_per_m2": 2.68, "asymmetry": 0.97, "Vzz_axis": "along a", "isotope": "17O", "quadrupole_coupling_size_MHz": 1.66, "highest_NQR_line_MHz": 0.441}, "O4": {"Vzz_1e21_V_per_m2": 1.68, "asymmetry": 0.37, "Vzz_axis": "along a", "isotope": "17O", "quadrupole_coupling_size_MHz": 1.04, "highest_NQR_line_MHz": 0.304}, "O5": {"Vzz_1e21_V_per_m2": 2.79, "asymmetry": 0.31, "Vzz_axis": "towards a neighbouring Pu", "isotope": "17O", "quadrupole_coupling_size_MHz": 1.72, "highest_NQR_line_MHz": 0.508}, "O6": {"Vzz_1e21_V_per_m2": -0.74, "asymmetry": 0.61, "Vzz_axis": "at 13° to its shortest bond (to Pu)", "isotope": "17O", "quadrupole_coupling_size_MHz": 0.457, "highest_NQR_line_MHz": 0.129}, "O7": {"Vzz_1e21_V_per_m2": 2.88, "asymmetry": 0.37, "Vzz_axis": "at 14° to its shortest bond (to Pu)", "isotope": "17O", "quadrupole_coupling_size_MHz": 1.78, "highest_NQR_line_MHz": 0.521}}}, "ground_state": {"method": "r²SCAN+U", "program": "dft", "energy_above_hull_meV_per_atom": 3, "magnetic_order": "ferromagnetic", "kind_of_order_is_decided_in_this_method": false}, "notes_on_the_results": {"notes": ["In 10²¹ V/m², Vzz comes out as +50.4 (asymmetry 0.95) at Pu1 and −65.0 (asymmetry 0.54) at Pu2. That isn't given as a value, since the f shell may be partly filled, and this calculation can't be relied on for which of its orbitals are filled.", "By Löwdin's projections, O3's p orbital along the axis of Vzz holds 1.56 electrons, and the two across it 1.64 each on average; O5's p orbital along the axis of Vzz holds 1.51 electrons, and the two across it 1.64 each on average; O7's p orbital along the axis of Vzz holds 1.51 electrons, and the two across it 1.63 each on average. These counts move charge from anions to cations, so they compare only between sites with like neighbours, and to about 0.03 electron. In our tests an imbalance of under 0.2 electron followed the gradient poorly.", "Where the asymmetry is near 1, Vzz's sign and axis say little.", "The remaining notes are on the crystal's structure and ground state.", "The crystal's relaxation began in space group P-62m with 20 atoms in the primitive cell, and didn't keep that symmetry.", "The ground state's moments on plutonium are the spins alone, without the orbital moments that spin–orbit coupling brings. The real moments on plutonium, and their order, may be quite different, or they may vanish.", "The magnetic order is undecided, since the states that were compared may fill their orbitals differently.", "The electrons with a U may settle in several states, and this is the lowest that a search found in this cell."]}, "run_times": {"this_property": ["r²SCAN+U single point with electric field gradients (20 atoms, 144 k-points, spin-polarised): 1.9 min on 16 vCPUs (Intel Xeon).", "r²SCAN+U single point (20 atoms, 144 k-points, spin-polarised): 1.9 min on 16 vCPUs (Intel Xeon).", "Together these used 62 vCPU-minutes."]}}